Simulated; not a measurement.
{"formula": "LaPtAl3", "space_group": "Pnma", "property": "plasma frequency and Fermi velocity", "method": {"name": "r²SCAN", "program": "The DFT code and BoltzTraP2 26.3.1", "known_error": "In our tests on 28 metals, its plasma frequencies missed the measured ones by 13% in the median and were mostly too high, most of all in the magnets Fe and FeSn, at 1.7 and 2.6 times the measured."}, "notes": ["BoltzTraP2 interpolated the bands from 1616 irreducible k-points. The sums over the Fermi surface are at 300 K, without spin–orbit coupling. The plasma frequency is Drude's, unscreened. All electrons are taken to have one mean free path λ, which isn't calculated. Correlations that make electrons heavier are left out."], "values": {"plasma_frequency_eV": 3.3, "rms_fermi_velocity_1e5_m_per_s": 4.86, "resistivity_times_mean_free_path_1e-16_ohm_m2": 23.4, "lowest_plasma_frequency_eV": 2.25, "highest_plasma_frequency_eV": 4.72, "resistivity_times_mean_free_path_along_best_axis_1e-16_ohm_m2": 11.4, "resistivity_times_mean_free_path_along_worst_axis_1e-16_ohm_m2": 51.6}, "structure": {"cell": {"a": 8.455, "b": 4.295, "c": 11.122}, "sites": [["La", "4c", 0.1846, 0.25, 0.0161], ["Pt", "4c", 0.097, 0.25, 0.3542], ["Al", "4c", 0.056, 0.25, 0.5835], ["Al", "4c", 0.3595, 0.25, 0.7234], ["Al", "4c", 0.3789, 0.25, 0.2895]], "relaxed_in": "r²SCAN", "starting_structure": "a calculated one from the Alexandria database"}, "ground_state": {"method": "r²SCAN", "program": "dft", "energy_above_hull_meV_per_atom": 48, "magnetic_order": "none"}, "notes_on_the_results": {"notes": ["The plasma frequency is 4.72 eV along b, 2.31 along a and 2.25 along c, with a root mean square of 3.30. On their own k-mesh, these sums have 0.36 states per eV and atom at the Fermi level.", "The resistivity times λ is 11.4 × 10⁻¹⁶ Ω m² along b, 46.6 along a and 51.6 along c, with a harmonic mean of 23.4.", "The remaining notes are on the crystal's structure and ground state.", "The crystal lies 48 meV per atom above another structure of this formula, one from Alexandria in space group I4mm."]}, "run_times": {"this_property": ["r²SCAN single point with band energies, 10 runs (20 atoms, 120 k-points): from 11 s (bands at 46 k-points) to 48 s (bands at 320 k-points) on 16 vCPUs, summing to 4.9 min.", "BoltzTraP2, band interpolation and Boltzmann transport, 5 runs (20 atoms): from 2 s (10 bands, 46 irreducible k-points) to 16 s (12 bands, 1,616 irreducible k-points) on 4 vCPUs (AMD EPYC), summing to 30 s.", "Together these used 81 vCPU-minutes."]}}